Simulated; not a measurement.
{"formula": "EuTiO3", "space_group": "Pm-3m", "property": "the elastic constants, and the bulk, shear and Young's moduli", "method": {"name": "small strains, starting from the crystal as relaxed in r²SCAN+D4", "program": "our DFT code", "run_in": "r²SCAN+D4", "as_run": ["Our DFT code strained the relaxed crystal, in r²SCAN+D4."], "in_general": "The cell is strained slightly along each independent direction, its atoms are relaxed, and the elastic constants are read from the stresses, in the ground state's own method and magnetic order. The moduli are Hill's means for a dense polycrystal at 0 K. They say how a perfect crystal gives at first, and nothing of when it yields or breaks. Our DFT code, VASP or ABINIT gives the forces and stresses, and our own scripts fit the constants to them. Outside our DFT code they also relax the atoms, and they correct VASP's stress for its cutoff.", "caveats": ["The ground state's runs didn't search the filling of the open d or f shell, so a state of lower energy, perhaps with a gap, may have been missed."]}, "notes": ["Our DFT code strained the relaxed crystal, in r²SCAN+D4."], "values": {"bulk_modulus_in_GPa": 198, "shear_modulus_in_GPa": 116, "Young's_modulus_in_GPa": 291}, "structure": {"cell": {"a": 3.891}, "sites": [["Eu", "1a", 0, 0, 0], ["Ti", "1b", 0.5, 0.5, 0.5], ["O", "3c", 0, 0.5, 0.5]], "relaxed_in": "r²SCAN+D4", "starting_structure": "a measured one from the Crystallography Open Database"}, "notes_on_the_results": {"notes": ["Elastic constants in GPa (atoms relaxed under strains of about 2%): C₁₁ = 371, C₁₂ = 112, C₄₄ = 108.", "A polycrystal, by Hill's mean: bulk modulus 198 GPa, shear modulus 116 GPa, Young's modulus 291 GPa, Poisson's ratio 0.26.", "A scan of these strained cells with the program dftd4 found no sharp step in D4."]}, "run_times": {"this_calculation": ["Our DFT code, r²SCAN+D4 relaxation in a fixed cell for the elastic constants, 3 runs (10 atoms, 12×12×12 k-mesh, spin-polarised, 1 step): 27 to 52 s each on 16 vCPUs (AMD EPYC), summing to 1.9 min.", "dftd4, D4 dispersion coefficients under strain (10 atoms): 1 s on 4 vCPUs (Intel Xeon).", "Together these used 31 vCPU-minutes."]}}